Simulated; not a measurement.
{"formula": "Li2BiPaO6", "space_group": "R-3", "property": "effective masses", "method": {"name": "r²SCAN without spin–orbit coupling or phonons, as the bare bands' conductivity masses, averaged over each edge's carriers at 300 K", "program": "The DFT code and BoltzTraP2 26.3.1", "known_error": "We have no test on f bands, whose masses depend strongly on the functional."}, "notes": ["A carrier's mass is the harmonic mean over directions.", "The distance to the next band is the least at one k-point, among the states within 0.1 eV of the edge.", "In reality an actinide's 5f bands are much changed by spin–orbit coupling and by correlation, which are left out, so the figures for any edge that is made of them are only a rough guide.", "Coordinates of k are in the reciprocal axes of the conventional cell.", "The remaining notes are on the crystal's structure and ground state.", "Few compounds of Pa have been made, so a missing competing phase is likelier than usual.", "Where empty 5f levels set the gap, that in r²SCAN can be far narrower than a hybrid functional's, and we haven't tested it against measurement."], "values": {"electron_mass_mₑ": 2.2, "electron_masses_by_direction_mₑ": {"in the ab plane": 2.9, "along c": 1.5}, "electron_density_of_states_mass_mₑ": 5.5, "effective_density_of_conduction_states_at_300_K_per_cm3": 3.2e+20, "conduction_bottom_at": "zone-boundary point k = (0, 0.5, 1)", "distance_to_the_next_conduction_band_eV": 1.2, "hole_mass_mₑ": 1.3, "hole_masses_by_direction_mₑ": {"in the ab plane": 1.5, "along c": 0.96}, "hole_density_of_states_mass_mₑ": 3.7, "effective_density_of_valence_states_at_300_K_per_cm3": 1.8e+20, "valence_top_at": "zone-boundary point k = (0.5, 0, 0.5)", "distance_to_the_next_valence_band_eV": 0.38}, "structure": {"cell": {"a": 5.338, "c": 15.204}, "sites": [["Li", "6c", 0, 0, 0.285], ["Bi", "3a", 0, 0, 0], ["Pa", "3b", 0, 0, 0.5], ["O", "18f", 0.0028, 0.3568, 0.2552]], "relaxed_in": "r²SCAN", "starting_structure": "a calculated one from the Alexandria database"}, "ground_state": {"method": "r²SCAN", "program": "dft", "energy_above_hull_meV_per_atom": 25, "magnetic_order": "none"}, "run_times": {"this_property": ["r²SCAN single point with band energies (10 atoms, 81 k-points, bands at 78 k-points): 6 s on 4 vCPUs (AMD EPYC).", "r²SCAN single point with band energies, 4 runs (10 atoms, 81 k-points): from 7 s (bands at 301 k-points) to 14 s (bands at 320 k-points) on 16 vCPUs, summing to 46 s.", "BoltzTraP2, band interpolation and Boltzmann transport (10 atoms, 3 bands, 604 irreducible k-points): 9 s on 4 vCPUs (AMD EPYC).", "Together these used 13 vCPU-minutes."]}}